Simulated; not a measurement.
{"formula": "Cu2HgSiTe4", "space_group": "I-42m", "property": "point defect", "of": {"defect": "Al on Si's site"}, "method": {"name": "r²SCAN+rVV10 supercell at one k-point, searched from several starting structures in PBEsol, corrected for its size, and set against HSE06's band edges, with the energies of the states that are stable or nearly so from a larger supercell of 128 atoms", "program": "VASP 6.6.1, with our DFT code for the band edges and the permittivity, and pydefect 0.10.1 for the correction", "known_error": "Twenty-four acceptors' levels were 0.26 eV from measured ones on average, and mostly too deep; formation energies were 0.5 eV off for Schottky and Frenkel pairs, nearly all in halides, and a like calculation of neutral oxygen vacancies was 0.8 eV off; those tests had no larger supercell, with which 21 acceptors' error fell from 0.22 to 0.16 eV."}, "notes": ["Charges from +1 to −1 were calculated, in a supercell of 48 atoms whose images lie 11.3 Å apart. There, at one mean-value k-point, away from Γ, VASP relaxed nine defect structures with PBEsol, and then, with r²SCAN+rVV10, the best at each charge that the defect held. A relaxation stops, often at its first step in the second functional, once it is predicted to gain under 4 meV more in the first or 8 meV in the second, and that gain is counted. One that runs out of steps may have up to 50 meV left. The size correction (after Kumagai and Oba) uses a static permittivity of 13.5 to 16.0 by axis, from our DFT code's perturbation theory with r²SCAN. That functional gives this crystal a direct gap of only 0.36 eV, so the permittivity is a rough one, from a coarse k-mesh that avoids the points of high symmetry.", "Only the nearest neighbours are listed, so longer bonds may be left out.", "The remaining notes are on the crystal's structure and ground state.", "The ground state's two gaps alone don't show whether spin–orbit coupling has inverted the bands.", "r²SCAN+rVV10 puts Cu's and Ag's filled d levels too high, so such a compound's gap is typically 0.6 to 1.1 eV too narrow, and can close.", "With spin–orbit coupling a gap in r²SCAN+rVV10 is usually too narrow, unless the bands are inverted, so it needn't be nearer the real one than the gap without."], "structure": {"cell": {"a": 6.116, "c": 11.78}, "sites": [["Cu", "4d", 0, 0.5, 0.25], ["Hg", "2a", 0, 0, 0], ["Si", "2b", 0, 0, 0.5], ["Te", "8i", 0.2295, 0.2295, 0.3646]], "relaxed_in": "r²SCAN+rVV10", "starting_structure": "a calculated one from the Materials Project"}, "values": {"host_band_gap_eV": 0.84, "stable_charges": [0, -1], "transition_levels": [{"charges": "0/-1", "above_valence_band_eV": 0.02, "below_conduction_band_eV": 0.82, "kind": "shallow acceptor"}], "formation_energy_with_fermi_level_at_valence_band_top_eV": {"0": 0.51, "-1": 0.53}, "formation_energy_with_fermi_level_in_mid_gap_eV": 0.11, "growth_for_these_energies": {"favours_the_defect": "most", "chemical_potentials_from_elements_at_0_K_eV": {"Al": -1.23, "Si": -0.11}, "in_equilibrium_with": ["solid HgTe from the Materials Project", "solid Cu₃SiTe₄ from Alexandria", "solid CuAlTe₂ from the Materials Project"]}}, "ground_state": {"method": "r²SCAN+rVV10", "program": "our DFT code", "energy_above_hull_meV_per_atom": 0, "magnetic_order": "none"}, "notes_on_the_results": {"notes": ["Aligned by the mean electrostatic potential, HSE06's valence-band top lies 0.41 eV below r²SCAN+rVV10's, and its conduction-band bottom 0.14 eV above r²SCAN+rVV10's, whose gap is 0.30 eV with the supercell's settings. These values leave out spin–orbit coupling, which narrows the ground state's gap by 0.16 eV. Unless it is said below, a deep level stays put while those edges move, so its depth changes by that edge's shift.", "With r²SCAN+rVV10, VASP also relaxed the states that are stable or nearly so in a larger supercell, of 128 atoms whose images lie 17.0 Å apart, and corrected them likewise. That changed their energies by +0.02 eV at −1. The results include those changes, while the structures and any other state's energy are the first cell's. Counting from the valence-band top, the first cell alone gave (0/−1) shallow, about 0.024 eV from the valence-band top by a hydrogen-like model.", "The level (0/−1) is shallow: no deeper state of its hole was found by a search that began in PBEsol, and a hydrogen-like model with a calculated band mass of 0.4 free-electron masses binds it by roughly 0.024 eV.", "At a charge of −1, it has 4 Te at 2.60 Å, where Si had 4 Te at 2.55 Å.", "With the Fermi level less than 0.31 eV below the conduction-band bottom its energy is below zero, so it would form until it had pushed the Fermi level back."]}, "run_times": {"this_property": ["Our DFT code, r²SCAN single point, 2 runs (8 atoms): 7 s (75 k-points) and 16 s (200 k-points) on 4 vCPUs (AMD EPYC).", "Our DFT code, r²SCAN single point with band energies, 4 runs (8 atoms, 5×5×5 k-mesh): from 11 s (bands at 3 k-points) to 19 s (bands at 70 k-points) on 4 vCPUs (AMD EPYC), summing to 55 s.", "Our DFT code, HSE06 single point with band energies (8 atoms, 75 k-points, bands at 2 k-points): 59 s on 16 vCPUs (AMD EPYC).", "Our DFT code, HSE06 single point (8 atoms, 75 k-points): 40 s on 16 vCPUs (AMD EPYC).", "Our DFT code, r²SCAN DFPT permittivity and Born charges with their ground state (8 atoms, 75 k-points): 3.9 min on 16 vCPUs (AMD EPYC).", "Our DFT code, r²SCAN DFPT Γ-point phonons with their ground state (8 atoms, 75 k-points): 12 min on 16 vCPUs (AMD EPYC).", "pydefect, finite-size charge corrections, 9 runs: 2 to 4 s each on 4 vCPUs (AMD EPYC), summing to 26 s.", "Its runs, timed or not, include those on the perfect crystal, and any on an element, but not those behind its hull of competing phases."]}}